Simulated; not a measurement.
{"material": "amorphous SiO₂/largely crystalline HfO₂ with an oxide layer of 75% Sc and 25% Be", "family": "dipole layers between amorphous silica and largely crystalline hafnia", "design": {"dopant": "Be", "codopant": "Sc", "share": 75}, "added_cations_1e14_per_cm2": {"Be": 1.81, "Sc": 5.44}, "method": "Learned potentials made this structure. NEP89 quenched the two films, and PET-MAD relaxed them, and then, with every mass set to 25 u, melted the middle of the stack at 5000 K, held it at 3200 K for 4.5 ps, cooled it to 1400 K in 9 ps and then to 100 K, and relaxed it. r²SCAN at 500 eV (PAW, Γ point, dipole correction) then relaxed it for up to 12 steps, towards 0.12 eV/Å. Atoms tagged 0 stayed where the potentials put them, and those tagged 2 moved as one body. The undoped stacks' and crystalline oxides' values were calculated beforehand in the DFT code, with the same PAW files. A threshold shift is the vacuum step of a blank, which is the same stack with a layer of HfO₂, less this stack's.", "check_against_measurements": "This method missed its check: for six elements, differences between mean shifts were 0.32 V off, where 0.25 was allowed and predicting no change gives 0.44. That supports a large change's direction, and not its size. The other quantities are unchecked. No measured shift was compared for Be. Measured with Sc alone, in other stacks: −0.05 V for a whole film of its oxide, with fixed charge taken out (Adachi et al., ECS Transactions 11(4), 157, 2007).", "limits": "There is no silicon channel, gate metal or fixed charge, and the layer was put at the interface by hand. The potentials have no explicit long-range electrostatics. PET-MAD's energies favour large dipoles more than r²SCAN's do, so it probably exaggerates differences between layers. The slab's free faces can set its gap. The melt's height is fixed by an assumed volume for each oxide, which the added thickness mostly repeats.", "note": "This is one small glass. Its step scatters from glass to glass by 0.6 to 1.2 V, depending on the layer, so only the mean of many is a prediction. A state's shares are as the DFT code divides it among the atoms, and another division would give other shares.", "zero_of_the_shifts": "The blank only adds HfO₂ to HfO₂, which should shift nothing, yet its vacuum step lies 0.26 ± 0.05 V from that of the stack with no layer, for an unknown cause. So the zero of these shifts is unsure by about that much, and those from the blank were mostly more negative than the measured ones. This layer's mean shift is negative from the blank and positive from the stack with no layer, so the calculation doesn't show which way it moves a threshold.", "threshold_shift_of_all_cells_V": {"mean": -0.103, "standard_error": 0.061, "cells": 128, "mean_from_the_stack_with_no_layer": 0.162}, "r2SCAN": {"vacuum_step_hafnia_less_silica_eV": -2.473, "slab_gap_eV": 4.154, "highest_filled_state_shares": {"O": 0.95, "Si": 0.03, "Hf": 0.0, "Be": 0.0, "Sc": 0.01}, "lowest_empty_state_shares": {"O": 0.39, "Si": 0.0, "Hf": 0.6, "Be": 0.0, "Sc": 0.0}, "threshold_shift_V": 0.577, "largest_force_left_eV_per_angstrom": 0.084, "dopants": {"Be": {"effective_coordination_number": 2.77, "oxygen_bond_angstrom": 1.537, "share_of_its_oxygens_on_Si": 0.67, "share_of_its_oxygens_on_Hf": 0.5}, "Sc": {"effective_coordination_number": 4.78, "oxygen_bond_angstrom": 2.063, "share_of_its_oxygens_on_Si": 0.39, "share_of_its_oxygens_on_Hf": 0.79}}, "Si_O_Si_bridges": 40, "oxygens_on_one_Si": 16, "O_O_bonds": 0}, "structure_from_the_learned_potentials": {"cell_angstrom": [10.5, 10.5, 29.0], "elements": "O O O O Si Si O Si Si Si Si O O Si O O O O Si O O O Si O O O Si Si O Si Si Si Si O O O O Si O O O Si O Si O O O O Si O O O O O O Si Si O Si O O O O O Si O O O O Si O O Hf O O O O O O O O O O O O O O Hf O Hf O Hf O O Hf O O O O O Hf Hf O Hf O O O O O Hf O Hf Hf Hf O Hf O Hf O Hf O O O O O O Hf Hf Hf O Hf O O O Hf Hf Hf O O O O Hf Hf O O O Be O Sc Sc O Sc O Sc O Sc Be O O Sc O O O", "tags": "1110011010111111010010010010010001010111011110111000001101001110101001011121111211222112221122121211212122222221122212121212111222121121211211121111111111111111111", "positions_angstrom": [[0.745, 3.135, 10.292], [9.099, 6.968, 11.974], [9.944, 9.413, 12.612], [1.158, 9.436, 7.571], [10.282, 9.322, 8.378], [2.454, 6.623, 11.763], [3.32, 6.185, 13.06], [3.871, 9.848, 6.886], [10.256, 7.777, 12.683], [7.702, 5.45, 6.837], [3.446, 0.386, 9.672], [3.57, 10.233, 11.163], [1.452, 5.43, 11.313], [7.226, 0.822, 12.105], [7.468, 0.166, 13.589], [4.507, 3.795, 13.871], [6.388, 6.367, 6.638], [0.349, 1.032, 11.711], [8.786, 3.986, 9.23], [4.925, 8.612, 6.716], [10.122, 4.971, 9.256], [4.45, 1.598, 9.207], [5.206, 7.167, 7.399], [2.536, 2.387, 12.051], [5.641, 7.363, 8.964], [8.546, 9.056, 5.798], [4.606, 10.31, 12.424], [4.771, 2.083, 7.694], [7.656, 3.997, 6.103], [1.027, 4.672, 9.955], [1.164, 9.407, 5.96], [3.706, 4.853, 8.294], [9.131, 0.048, 6.201], [4.782, 4.998, 9.536], [3.899, 6.18, 7.358], [8.465, 3.674, 10.778], [9.299, 10.493, 7.83], [3.499, 5.039, 14.145], [7.029, 2.398, 12.381], [4.434, 1.016, 13.514], [9.624, 7.906, 7.917], [9.898, 10.34, 11.266], [1.321, 7.73, 12.18], [8.21, 3.517, 12.379], [4.772, 8.977, 13.314], [0.422, 7.996, 5.551], [1.982, 1.048, 9.705], [3.62, 7.038, 10.714], [5.122, 6.476, 10.227], [3.931, 3.467, 7.462], [6.352, 2.299, 7.562], [4.395, 0.877, 6.651], [0.125, 0.099, 5.494], [2.744, 9.601, 5.701], [5.946, 0.097, 11.535], [1.478, 1.91, 10.977], [9.46, 7.758, 6.281], [8.424, 0.463, 11.093], [7.792, 2.586, 6.908], [8.871, 6.288, 6.061], [7.651, 4.984, 12.913], [10.3, 7.773, 14.331], [6.268, 6.523, 11.322], [8.246, 1.367, 5.918], [7.825, 0.63, 15.106], [8.867, 2.793, 8.119], [6.578, 4.928, 15.376], [2.251, 5.004, 8.993], [7.91, 5.144, 8.443], [7.698, 5.637, 14.442], [3.472, 9.816, 8.473], [10.363, 9.473, 9.986], [2.119, 2.42, 17.677], [8.648, 3.603, 17.519], [1.393, 9.394, 23.503], [2.735, 7.638, 17.994], [1.184, 5.818, 16.206], [3.032, 5.832, 19.922], [5.862, 7.792, 16.605], [6.635, 5.896, 23.506], [0.194, 9.168, 19.373], [0.765, 3.122, 16.154], [1.707, 7.644, 21.686], [9.45, 9.399, 23.454], [9.447, 5.903, 23.461], [1.717, 0.564, 14.469], [3.217, 4.25, 17.803], [5.488, 0.646, 23.075], [4.237, 4.153, 21.493], [8.079, 5.899, 21.984], [3.055, 9.462, 19.879], [4.113, 7.643, 19.409], [4.237, 0.646, 21.488], [6.963, 4.148, 21.69], [5.433, 5.856, 16.786], [6.962, 0.647, 21.69], [10.412, 6.31, 18.351], [4.193, 5.906, 23.451], [8.368, 5.864, 19.875], [2.1, 4.204, 14.284], [5.491, 4.148, 23.078], [4.436, 0.597, 19.299], [6.961, 7.648, 21.693], [4.49, 4.063, 19.347], [1.71, 0.646, 21.686], [9.49, 0.647, 21.5], [9.449, 2.397, 23.455], [6.636, 9.398, 23.506], [1.708, 4.15, 21.68], [2.825, 9.395, 21.97], [4.194, 9.398, 23.443], [9.653, 0.455, 19.381], [2.822, 2.094, 14.004], [0.245, 0.646, 23.081], [9.489, 4.15, 21.501], [5.487, 7.647, 23.079], [0.67, 1.07, 18.322], [0.245, 4.146, 23.082], [0.578, 8.902, 16.503], [0.243, 7.644, 23.084], [8.134, 9.35, 19.791], [1.392, 5.892, 23.504], [5.305, 6.016, 18.809], [1.392, 2.399, 23.497], [5.735, 2.419, 19.643], [3.099, 0.553, 17.819], [7.114, 2.27, 18.135], [2.828, 5.897, 21.973], [8.077, 9.398, 21.982], [4.195, 2.398, 23.442], [9.512, 4.24, 19.232], [6.636, 2.397, 23.502], [5.845, 0.683, 17.785], [5.735, 3.76, 17.457], [8.079, 2.397, 21.981], [9.309, 7.645, 19.382], [2.826, 2.399, 21.968], [5.482, 9.121, 19.153], [8.542, 2.405, 19.787], [9.49, 7.644, 21.5], [0.868, 3.873, 18.814], [10.154, 7.071, 16.245], [7.002, 9.383, 17.84], [4.237, 7.646, 21.49], [3.96, 5.766, 15.531], [3.162, 2.391, 19.677], [1.312, 4.447, 15.551], [3.526, 2.378, 15.976], [0.273, 9.919, 14.748], [5.343, 2.985, 15.495], [7.211, 2.042, 15.681], [9.371, 3.054, 15.562], [7.28, 7.136, 14.017], [6.076, 8.537, 14.654], [9.075, 5.47, 15.281], [1.866, 5.703, 18.196], [7.595, 6.513, 12.046], [7.179, 9.83, 15.812], [9.411, 0.856, 15.271], [1.758, 9.537, 18.108], [9.259, 3.14, 13.536], [8.331, 0.554, 17.9], [8.529, 7.931, 17.508]]}, "structure_after_r2SCAN": {"cell_angstrom": [10.5, 10.5, 29.0], "elements": "O O O O Si Si O Si Si Si Si O O Si O O O O Si O O O Si O O O Si Si O Si Si Si Si O O O O Si O O O Si O Si O O O O Si O O O O O O Si Si O Si O O O O O Si O O O O Si O O Hf O O O O O O O O O O O O O O Hf O Hf O Hf O O Hf O O O O O Hf Hf O Hf O O O O O Hf O Hf Hf Hf O Hf O Hf O Hf O O O O O O Hf Hf Hf O Hf O O O Hf Hf Hf O O O O Hf Hf O O O Be O Sc Sc O Sc O Sc O Sc Be O O Sc O O O", "tags": "1110011010111111010010010010010001010111011110111000001101001110101001011121111211222112221122121211212122222221122212121212111222121121211211121111111111111111111", "positions_angstrom": [[0.717, 3.083, 10.261], [9.124, 6.766, 11.874], [9.952, 9.222, 12.582], [1.158, 9.436, 7.571], [10.282, 9.322, 8.378], [2.504, 6.481, 11.814], [3.293, 5.999, 13.156], [3.871, 9.848, 6.886], [10.261, 7.572, 12.609], [7.702, 5.45, 6.837], [3.425, 0.389, 9.65], [3.481, 10.182, 11.125], [1.526, 5.275, 11.352], [7.162, 0.592, 12.022], [7.371, -0.101, 13.491], [4.444, 3.506, 13.764], [6.388, 6.367, 6.638], [0.283, 0.944, 11.662], [8.786, 3.986, 9.23], [4.925, 8.612, 6.716], [10.112, 4.974, 9.331], [4.45, 1.598, 9.207], [5.206, 7.167, 7.399], [2.5, 2.226, 11.989], [5.641, 7.363, 8.964], [8.546, 9.056, 5.798], [4.553, 10.116, 12.345], [4.771, 2.083, 7.694], [7.656, 3.997, 6.103], [1.039, 4.62, 9.959], [1.164, 9.407, 5.96], [3.706, 4.853, 8.294], [9.131, 0.048, 6.201], [4.804, 4.97, 9.51], [3.899, 6.18, 7.358], [8.436, 3.523, 10.726], [9.299, 10.493, 7.83], [3.437, 4.725, 14.108], [6.968, 2.173, 12.285], [4.403, 0.786, 13.482], [9.624, 7.906, 7.917], [9.889, 10.195, 11.261], [1.346, 7.583, 12.183], [8.159, 3.277, 12.299], [4.682, 8.746, 13.182], [0.422, 7.996, 5.551], [1.94, 1.009, 9.629], [3.679, 6.938, 10.804], [5.157, 6.428, 10.211], [3.931, 3.467, 7.462], [6.352, 2.299, 7.562], [4.395, 0.877, 6.651], [0.125, 0.099, 5.494], [2.744, 9.601, 5.701], [5.882, -0.12, 11.433], [1.413, 1.822, 10.914], [9.46, 7.758, 6.281], [8.392, 0.236, 11.058], [7.792, 2.586, 6.908], [8.871, 6.288, 6.061], [7.639, 4.763, 12.821], [10.234, 7.473, 14.248], [6.315, 6.419, 11.291], [8.246, 1.367, 5.918], [7.726, 0.262, 15.024], [8.867, 2.793, 8.119], [6.554, 4.55, 15.269], [2.251, 5.004, 8.993], [7.91, 5.144, 8.443], [7.648, 5.337, 14.368], [3.472, 9.816, 8.473], [10.402, 9.375, 9.984], [1.978, 1.969, 17.563], [8.51, 3.171, 17.423], [1.246, 8.907, 23.392], [2.567, 7.187, 17.915], [1.097, 5.448, 16.114], [2.903, 5.359, 19.813], [5.724, 7.436, 16.5], [6.488, 5.409, 23.394], [0.032, 8.708, 19.276], [0.661, 2.755, 16.041], [1.56, 7.157, 21.575], [9.304, 8.912, 23.342], [9.3, 5.416, 23.349], [1.633, 0.24, 14.36], [3.045, 3.762, 17.729], [5.341, 0.16, 22.963], [4.091, 3.667, 21.382], [7.933, 5.413, 21.872], [2.911, 9.004, 19.778], [3.961, 7.187, 19.3], [4.091, 0.16, 21.377], [6.816, 3.662, 21.579], [5.451, 5.467, 16.712], [6.815, 0.161, 21.578], [10.275, 5.859, 18.258], [4.047, 5.419, 23.34], [8.213, 5.401, 19.771], [2.034, 3.895, 14.207], [5.345, 3.661, 22.966], [4.294, 0.137, 19.18], [6.815, 7.161, 21.581], [4.341, 3.609, 19.227], [1.564, 0.16, 21.575], [9.343, 0.161, 21.388], [9.302, 1.911, 23.343], [6.49, 8.911, 23.394], [1.561, 3.663, 21.569], [2.679, 8.909, 21.858], [4.048, 8.912, 23.332], [9.501, -0.007, 19.264], [2.715, 1.785, 13.909], [0.098, 0.159, 22.97], [9.342, 3.663, 21.39], [5.34, 7.16, 22.967], [0.528, 0.622, 18.236], [0.099, 3.66, 22.97], [0.464, 8.535, 16.433], [0.096, 7.158, 22.973], [7.969, 8.877, 19.674], [1.245, 5.406, 23.393], [5.175, 5.578, 18.711], [1.245, 1.913, 23.386], [5.582, 1.959, 19.529], [2.97, 0.102, 17.69], [6.968, 1.823, 18.023], [2.681, 5.411, 21.861], [7.931, 8.911, 21.871], [4.048, 1.912, 23.331], [9.366, 3.785, 19.131], [6.489, 1.911, 23.39], [5.711, 0.226, 17.681], [5.622, 3.348, 17.357], [7.933, 1.911, 21.869], [9.154, 7.181, 19.266], [2.68, 1.912, 21.856], [5.326, 8.661, 19.03], [8.393, 1.936, 19.678], [9.343, 7.158, 21.388], [0.713, 3.416, 18.726], [10.072, 6.704, 16.147], [6.858, 8.939, 17.721], [4.09, 7.159, 21.379], [3.917, 5.3, 15.567], [3.013, 1.914, 19.574], [1.213, 4.085, 15.454], [3.422, 2.019, 15.87], [0.202, 9.59, 14.7], [5.234, 2.62, 15.358], [7.089, 1.65, 15.618], [9.25, 2.699, 15.476], [7.25, 6.857, 14.041], [5.933, 8.202, 14.546], [9.02, 5.128, 15.203], [1.72, 5.242, 18.095], [7.654, 6.275, 11.934], [7.09, 9.44, 15.694], [9.309, 0.513, 15.196], [1.619, 9.092, 18.033], [9.18, 2.857, 13.466], [8.198, 0.103, 17.783], [8.401, 7.481, 17.384]]}, "run_times": ["melt and quench of 2 cells with the learned potential PET-MAD, 64 runs (163 atoms): 2,626 to 5,977 s each on 4 vCPUs (AMD EPYC, Intel Xeon).", "r²SCAN relaxation, 128 runs (163 atoms): 97 to 1,027 s each on 16 vCPUs (AMD EPYC, Intel Xeon).", "HSE06 single point, 4 runs (163 atoms): 608 to 987 s each on 16 vCPUs (AMD EPYC, Intel Xeon)."]}